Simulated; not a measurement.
{"formula": "Hg2TlBr", "space_group": "Cmcm", "property": "band gap", "method": {"name": "HSE06, without phonons or spin–orbit coupling, but for the values that name the coupling", "program": "dft", "known_error": "In our tests HSE06 closed several narrow gaps, of up to 0.3 eV, and an optical one of 0.75 eV. A zero can also be false where the real crystal has a lower symmetry."}, "notes": ["The calculation keeps the crystal's symmetry, so it could miss a gap that needs orbitals or charges to order, or atoms to pair."], "caution": "The crystal's structure or ground state is in some doubt; see the notes after the results.", "values": {"band_gap_eV": 0.0, "band_gap_with_spin_orbit_eV": 0.0}, "structure": {"cell": {"a": 4.523, "b": 22.843, "c": 4.605}, "sites": [["Hg", "4c", 0, 0.0552, 0.25], ["Hg", "4c", 0, 0.444, 0.25], ["Tl", "4c", 0, 0.672, 0.25], ["Br", "4c", 0, 0.8083, 0.25]], "relaxed_in": "r²SCAN+rVV10", "starting_structure": "a calculated one from the Alexandria database"}, "ground_state": {"method": "r²SCAN+rVV10", "program": "dft", "energy_above_hull_meV_per_atom": 43, "band_gap_eV": 0.0, "band_gap_with_spin_orbit_eV": 0.0, "magnetic_order": "none"}, "notes_on_the_results": {"notes": ["When HSE06 is made self-consistent with spin–orbit coupling, any gap is still under 0.05 eV.", "The remaining notes are on the crystal's structure and ground state.", "The crystal's strongest bonds, judged by their lengths, formed layers before its relaxation, and now form a three-dimensional network."]}, "run_times": {"this_property": ["HSE06 single point with band energies (8 atoms, 72 k-points, bands at 3 k-points): 21 s on 16 vCPUs (AMD EPYC).", "HSE06+SOC single point with band energies (8 atoms, 72 k-points, bands at 1 k-point): 1.8 min on 32 vCPUs (AMD EPYC).", "Together these used 64 vCPU-minutes."]}}